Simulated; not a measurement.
{"property": "binding of a point defect to a dislocation", "host": "InP", "host_structure": "zinc-blende", "dislocation": "Lomer edge dislocation", "burgers_vector": "1/2⟨110⟩, 4.18 Å long", "line": "⟨110⟩", "glide_plane": "{001}", "core": "P core", "form": "5/7 ring (rings as seen along the line)", "defect": "interstitial Li", "series": ["Interstitials at the Lomer edge dislocation (P core) in InP, by defect", "Interstitial Li at the dislocations of InP, by dislocation"], "definition": "The defect's energy in the perfect crystal less that at its best place found at the core, each over the same cell without it, so that a positive value means attraction. The defect is defined by the atoms added and removed, and may take any shape. The main value has the Fermi level at the middle of each method's own gap, and on each side the charge that HSE06 makes stable there, among those found. The cores' own bands keep their filling.", "cell": "A periodic cell of 560 atoms, 16.7 Å long along the line, has two straight dislocations of opposite sign. Each lies 21 Å from the nearest other, and the cell was strained to cancel its mean stress, except along the line. The two cores are chemically unlike, and can carry opposite charges, which shifts each one's electrostatic potential. One dislocation takes the defect.", "method": "Plane-wave PAW DFT in our DFT code, at 0 K, with no vibrations or spin–orbit coupling. Every run has a cutoff of 330 eV (the middle of its fade, and below the program's default for many elements) and Gaussian smearing of 0.01 eV. r²SCAN relaxed the structures, at its own lattice. The values in HSE06 and a dielectric-dependent r²SCAN hybrid (10.3% exact exchange, which is 1/ε∞ in r²SCAN) are single points on those. Each supercell's energy follows our DFT code's search for lower electronic states, magnetic ones included. The reference is a perfect supercell of 576 atoms with the same length along the line. Forces are under 0.02 eV/Å, at the k-point (¼, ¼, ¼). Charged cells have Kumagai and Oba's correction, with r²SCAN's static permittivity (a mean of 12.7), and the two cells are aligned by the potential at the atoms farthest from the cores. A charge counts only where our own test finds its carriers bound to the defect, and not spread through the cell or along a core. A carrier that only a hybrid's own relaxation would trap is missed.", "search": "At the core the learned potential PET-MAD made 96 relaxations, from unlike hollows and other places and from random leaps. At each charge of the main search another learned potential relaxed 76 starts. In 40 more in all, the interstitial had changed places with a near atom. DFT relaxed 9 structures: the lowest of those, and at other charges its own lowest, and some for their likeness to the crystal's best. The perfect crystal was searched likewise, with 5 in DFT.", "known_errors": "This kind of calculation missed its small check against measurements. In Si, r²SCAN binds neutral O 44% and neutral B 90% more strongly than measured, and neutral Au 53% more weakly, though measurements average over sites. A weaker check of sites, mostly against images of nitride alloys, passed with 9 of 10: in eight cases in GaN, AlN and diamond (four from one experiment) r²SCAN puts the solute on the observed side of the core, as its size alone would, and in GaN it picks the dislocation that gathers more Al, but not the one that gathers more Mg. Binding energies in other hosts, and the charge levels, are unchecked. In 15 repeats, a cell with 1.8 times the atoms changed r²SCAN's binding by 0.025 eV (3%) on average, and by up to 0.08 eV (20%) for a charged dopant in GaAs. In 5, a longer line changed it by 0.016 eV (1%) on average. In 29 random cases, two searches from different seeds, one twice as wide and neither with exchanges of atoms, gave main values within 0.05 eV in 25. For a vacancy and an interstitial in SiC they differed by 0.6 and 0.7 eV (19 and 66%). In 6 cases the energy at some charge differed by over 0.1 eV, so the other charges and the levels are less sure. On 67 bindings in 14 semiconductors, r²SCAN in VASP differed by 0.024 eV (2%) on average, and at most by 0.18 eV (43%), for Cu in InP. That leaves out five in which VASP ended in another spin state, and those in which it gave no value. In 58 tests of r²SCAN, PBEsol and RPBE on small cells, these settings gave forces within 0.5% of those at 600 eV with the default cores.", "doubts": ["A charged defect's binding here includes the electrostatic potential of a charged line, which depends on the distance to the other core, and in a real crystal on its screening.", "Some of these results are doubtful; see the notes after them."], "charge": {"at_the_core": 1, "in_the_perfect_crystal": 1}, "binding_energy_eV": {"r²SCAN": -0.02, "HSE06": -0.02, "dielectric-dependent r²SCAN hybrid": -0.02}, "agreement": "At least one is within 0.03 eV of zero, so the sign is unsure. They span 0.00 eV, or 0% of their mean size.", "by_charge": {"+1": {"r²SCAN at the core": "4 P + 2 In at 2.44–3.00 Å, 0.0 μB", "r²SCAN in the perfect crystal": "4 P + 6 In at 2.54–3.05 Å, 0.0 μB", "binding_eV": {"r²SCAN": -0.02, "HSE06": -0.02}}, "0": {"r²SCAN at the core": "leaves electrons in a band", "r²SCAN in the perfect crystal": "leaves electrons in a band"}, "−1": {"r²SCAN at the core": "not calculated", "r²SCAN in the perfect crystal": "leaves electrons in a band"}}, "charge_levels": {"about": "Transitions between the charges that count, in eV above the perfect crystal's valence edge, so with no shallow, hydrogen-like ones. HSE06 has only the charges that r²SCAN makes stable in or near its gap, at the core or in the crystal. The core's are given only within the window in which the clean core stays neutral, as judged by the clean array's bands and by opening a bond to trap two carriers.", "r²SCAN": {"crystal's_gap": 1.03, "in_the_perfect_crystal": "none found", "window": [0.37, 0.61], "at_the_core": "none found", "binding_eV_with_the_Fermi_level_at_the_window's_ends": [-0.02, -0.02]}, "HSE06": {"crystal's_gap": 1.36, "in_the_perfect_crystal": "none found", "window": [0.44, 0.91], "at_the_core": "none found", "binding_eV_with_the_Fermi_level_at_the_window's_ends": [-0.02, -0.02]}}, "by_place": {"about": "r²SCAN's binding at each unlike place that it relaxed, with the charge +1 there and in the perfect crystal. ", "columns": ["x from the core's middle (Å)", "y", "the clean site's volume (% over the crystal's)", "nearest atoms", "binding (eV)"], "rows": [[9.0, -1.8, 1.6, "4 P + 2 In at 2.44–3.00 Å", -0.02], [6.5, -4.8, 3.4, "4 P + 6 In at 2.49–3.11 Å", -0.07], [-6.0, 4.4, -4.2, "4 P + 5 In at 2.44–3.00 Å", -0.1], [0.0, -7.8, 6.8, "4 P + 4 In at 2.56–3.07 Å", -0.18], [0.0, -1.3, 1.3, "6 P + 7 In at 2.87–3.55 Å", -0.22]]}, "structures_in_r²SCAN": {"about": "Of the main states. Atoms are given in Å from the guest, with z along the line, and at the core y normal to {001}. The crystal's nearest neighbours are 2.56 Å apart. An interstitial's clean site is the six nearest atoms of the clean cell. A Löwdin charge depends on its basis, and suits only a comparison of the two places.", "clean_core": {"period_ang": 4.18, "in_8.35_ang_of_line": {"rings_of_3_4_5_or_7_atoms": {"5": 4, "7": 4}, "atoms_without_their_four_usual_neighbours": {"P bonded to 3 In and 1 P": 4}}, "shortest_and_longest_bonds_ang": {"In–P": [2.47, 2.72], "P–P": [2.23, 2.23]}, "least_and_greatest_bond_angle_deg": [92, 129]}, "at_the_core": {"ang_from_the_core's_middle": 9.1, "side": "away from the extra half-plane (stretched)", "clean_site's_Voronoi_volume_percent_over_the_crystal's": 1.6, "electron's_potential_energy_at_the_clean_site_over_the_far_atoms'_eV": -0.11, "nearest_atoms": "4 P + 2 In at 2.44–3.00 Å", "host_atoms_that_moved_over_0.3_bonds": 0, "Lowdin_charge_e": 0.74, "moment_added_to_the_cell_muB": 0.0, "charge_correction_eV": 0.05, "atoms": ["Li 0.00 0.00 0.00", "P 1.87 -1.57 0.00", "P 0.22 1.43 2.08", "P 0.22 1.43 -2.08", "P -2.28 -1.51 0.00", "In -2.06 -0.07 -2.17", "In -2.06 -0.07 2.17", "In 0.72 2.97 0.00", "In 2.29 -0.10 2.13", "In 2.29 -0.10 -2.13", "In -0.30 -3.14 0.00", "In -3.40 2.92 0.00"]}, "in_the_perfect_crystal": {"nearest_atoms": "4 P + 6 In at 2.54–3.05 Å", "host_atoms_that_moved_over_0.3_bonds": 0, "Lowdin_charge_e": 0.75, "moment_added_to_the_cell_muB": 0.0, "charge_correction_eV": 0.06, "atoms": ["Li 0.00 0.00 0.00", "P -1.20 0.84 2.07", "P -1.19 0.84 -2.08", "P 2.40 0.84 0.00", "P 0.00 -2.54 -0.01", "In 1.24 1.75 2.15", "In -2.48 1.75 0.00", "In -1.24 -1.76 2.14", "In 1.24 1.75 -2.15", "In -1.24 -1.76 -2.15", "In 2.49 -1.76 0.00"]}}, "notes_on_the_results": {"doubts": ["The defect is hardly bound or is repelled, so the value is only that of the best place tried, 9 Å from the core's middle, and would tend to zero farther out.", "So whatever happens over about 5 Å from a core may owe more to the cell than to a lone dislocation."]}, "run_times": ["r²SCAN relaxation of the host alone in the dipole's cell, with a search for lower electronic states, in our DFT code (560 atoms): 52 s on one H200.", "a search of a defect's sites and shapes, with the learned potential PET-MAD, 2 runs (560 to 576 atoms): 186 to 476 s each on 16 vCPUs (AMD EPYC, Intel Xeon).", "r²SCAN relaxation of the defect in the dipole's cell, with a search for lower electronic states, in our DFT code, 9 runs (561 atoms): 48 to 139 s each on one H100.", "relaxations with a learned potential, and not DFT, 10 runs (561 to 577 atoms): 6 to 19 s each on one shared H100.", "HSE06 single point of the defect in the dipole's cell, with a search for lower electronic states, in our DFT code (561 atoms): 116 s on one H100.", "HSE06 single point of the host alone in the dipole's cell, with a search for lower electronic states, in our DFT code (560 atoms): 99 s on one H200.", "r²SCAN relaxation of carriers that the clean core traps, in the dipole's cell, with a search for lower electronic states, in our DFT code, 2 runs (560 atoms): 76 to 107 s each on one H200.", "dielectric-dependent r²SCAN hybrid single point of the defect in the dipole's cell, with a search for lower electronic states, in our DFT code (561 atoms): 145 s on one H100.", "dielectric-dependent r²SCAN hybrid single point of the host alone in the dipole's cell, with a search for lower electronic states, in our DFT code (560 atoms): 132 s on one H200.", "r²SCAN relaxation of the host alone in the perfect supercell, with a search for lower electronic states, in our DFT code (576 atoms): 46 s on one H100.", "r²SCAN relaxation of the defect in the perfect supercell, with a search for lower electronic states, in our DFT code, 5 runs (577 atoms): 48 to 64 s each on one H200.", "HSE06 single point of the defect in the perfect supercell, with a search for lower electronic states, in our DFT code (577 atoms): 107 s on one H200.", "HSE06 single point of the host alone in the perfect supercell, with a search for lower electronic states, in our DFT code (576 atoms): 111 s on one H200.", "dielectric-dependent r²SCAN hybrid single point of the defect in the perfect supercell, with a search for lower electronic states, in our DFT code (577 atoms): 148 s on one H200.", "dielectric-dependent r²SCAN hybrid single point of the host alone in the perfect supercell, with a search for lower electronic states, in our DFT code (576 atoms): 148 s on one H200."]}